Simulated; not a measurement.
{"formula": "NbC", "space_group": "Fm-3m", "property": "the optical frequencies, with the atoms that move in each", "method": {"name": "lattice dynamics at Γ, starting from the crystal as relaxed in r²SCAN", "program": "our DFT code", "run_in": "r²SCAN", "as_run": ["Our DFT code calculated the vibrations at Γ by perturbation theory in r²SCAN, for the relaxed crystal."], "in_general": "The harmonic frequencies at the zone centre of the primitive cell are calculated in the ground state's own method and magnetic order, for a metal or an insulator. They leave out the longitudinal shift, anharmonicity and the rest of the zone, so they can't show that a crystal is stable. Against 15 or more crystals' measurements, r²SCAN's and HSE06's highest frequency was typically 2 or 3% off, more if soft. Our DFT code gives the force constants, or VASP the forces on displaced atoms, from which our own scripts take them. The scripts impose the crystal's symmetry and the acoustic sum rule, and find the modes."}, "notes": ["Our DFT code calculated the vibrations at Γ by perturbation theory in r²SCAN, for the relaxed crystal."], "structure": {"cell": {"a": 4.482}, "sites": [["Nb", "4a", 0, 0, 0], ["C", "4b", 0.5, 0.5, 0.5]], "relaxed_in": "r²SCAN", "starting_structure": "a measured one from the Crystallography Open Database"}, "values": {"lowest_optical_vibration_at_Γ_in_cm⁻¹": 511, "highest_vibration_at_Γ_without_the_longitudinal_shift_in_cm⁻¹": 511}, "notes_on_the_results": {"notes": ["Optical vibrations at Γ in cm⁻¹: 511 (×3). Its kinetic energy is 89% C and 11% Nb.", "Each element's frequency in cm⁻¹, if one of its atoms moved in every primitive cell, all in step, with the other atoms held, as a root mean square over sites and directions: Nb 173 and C 481. That leaves out the forces between an atom and its own copies, the nearest 3.2 Å away, so an atom that moved alone could be far faster. The root mean square of all the frequencies at Γ, with the three acoustic ones as zero, is 361 cm⁻¹."]}, "run_times": {"this_calculation": ["Our DFT code, r²SCAN DFPT Γ-point phonons with their ground state (2 atoms, 21×21×21 k-mesh): 12 s on 16 vCPUs (AMD EPYC)."]}}